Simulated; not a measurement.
{"formula": "Al2SbAs", "space_group": "P-4m2", "property": "a dopant's or impurity's charge states, levels and formation energy", "of": {"defect": "Cu on Al's site"}, "series": ["Guests on Al's site in Al2SbAs (P-4m2)", "Cu on Al's site in different crystals"], "results": {"r²SCAN+rVV10": {"method": {"name": "r²SCAN+rVV10 supercell at one k-point, searched from several starting structures in PBEsol, corrected for its size, and set against HSE06's band edges, with the energies of the states that are stable or nearly so from a larger supercell of 96 atoms at four k-points", "program": "VASP 6.6.1 for the supercells and the alignment of the band edges, and our DFT code for the host's permittivities, gap in HSE06 and competing phases, with our own scripts for the search, the relaxations and the size correction", "known_error": "As it's run here, against 45 measured levels of 3d metals on a site (19 in Si or Ge), this method was 0.21 eV off on average, or 17% of the gap (101% at worst), and mostly too high, where guessing mid-gap is 24% off. Any that it didn't find in the gap (8) count as at its edge. That missed our pass mark, since it often mistook the change from one guest to another. As it's run here, 30 levels of 3d metals were 0.19 eV from measured ones on average, or 22% of their mean depth, and mostly too high. Any that it didn't find in the gap (1) count as at its edge. The tests of the method as it's run here weren't blind: the calculation, and our rules for which values count, were refined after results on those cases had been seen, though nothing was fitted to them. With earlier builds and no larger supercell, a blind test passed our mark on 28 levels of Ti to Cu, nearly all in tetrahedral semiconductors, whose depths were 0.18 eV from measured ones on average (21% of the mean depth), though both in gaps of over 3.5 eV were 0.8 eV too high. Localised holes have come out as much as 0.8 eV too deep, which for Zn in Ga₂O₃ was 108% of the measured depth. Formation energies were checked only for 8 interstitial 3d metals in Si, and were 0.43 eV (16%) from measured ones on average, and mostly too low.", "formation_energies": "They are VASP's, all raised by 0.06 eV, which is our DFT code's difference from it on single points at a charge of −2, each with its own elements. That is because VASP's PAW files here are lighter."}, "values": {"host_band_gap_in_HSE06_eV": 1.33, "stable_charges": [0, -1, -2], "further_charges_may_be_stable": true, "transition_levels": [{"charges": "0/-1", "above_valence_band_eV": null, "below_conduction_band_eV": null}, {"charges": "-1/-2", "rests_on": "the carrier's orbital in the distorted cell without it, which avoids self-interaction", "above_valence_band_eV": 1.1, "kind": "hole localised at the defect"}], "formation_energy_with_fermi_level_at_valence_band_top_eV": {"0": null, "-1": 2.19, "-2": 3.29}, "formation_energy_with_fermi_level_in_mid_gap_eV": 1.53, "growth_for_these_energies": {"favours_the_defect": "most", "chemical_potentials_from_elements_at_0_K_eV": {"Cu": -0.11, "Al": -0.48}, "in_equilibrium_with": ["the phases into which the crystal would decompose, in its place", "elemental Sb", "solid Cu₉Al₄ from the Materials Project", "solid AlSb from the Materials Project"]}, "unpaired_electrons": {"0": 0, "-1": 1, "-2": 0}}, "bader_charges": {"method": "Bader's partition of r²SCAN+rVV10's density in our DFT code, on VASP's structures and spins, in units of e. They are usually much smaller than formal charges.", "by_the_cell's_charge": {"0": {"guest": 0.14, "atom_that_it_replaces": 1.99, "nearest_neighbours": [{"element": "Sb", "count": 2, "mean_charge": -1.25, "in_the_perfect_crystal": -1.91}, {"element": "As", "count": 2, "mean_charge": -1.79, "in_the_perfect_crystal": -2.06}]}, "−2": {"guest": 0.12, "atom_that_it_replaces": 1.99, "nearest_neighbours": [{"element": "Sb", "count": 2, "mean_charge": -1.66, "in_the_perfect_crystal": -1.91}, {"element": "As", "count": 2, "mean_charge": -1.85, "in_the_perfect_crystal": -2.06}]}}}, "second_code": {"method": "Our DFT code repeated the stable states in r²SCAN+rVV10 as single points on VASP's structures and spins, with its own PAW files and its own energies of the elements. It then searched each for a lower electronic state, with the spin free and the atoms held. The structures, the band edges, any change in a larger supercell and any hydrogen-like estimate are taken from the first calculation, so those aren't checked. For a localised carrier only the closed shell at its structure was repeated, since its energy is taken from that.", "levels_above_valence_band": {"(−1/−2)": {"VASP_eV": 1.1, "dft_eV": 1.09, "difference_as_percent_of_the_gap": -0.6}}, "formation_energy_from_the_elements_in_mid_gap": {"VASP_eV": 1.83, "dft_eV": 1.89, "difference_as_percent": 3.4}, "search_by_charge": {"0": "It found no state more than 0.05 eV lower.", "−2": "It found no state more than 0.05 eV lower."}}}, "HSE06": {"method": {"name": "HSE06 supercell at one k-point, with the atoms relaxed from where r²SCAN+rVV10 left them after a search in PBEsol, and corrected for its size, with r²SCAN+rVV10's changes of energy in a larger supercell of 96 atoms at four k-points", "program": "Our DFT code, after the semilocal runs in VASP 6.6.1, with our own scripts for the search, the relaxations and the size correction", "known_error": "As it's run here, against 45 measured levels of 3d metals on a site (19 in Si or Ge), this method was 0.18 eV off on average, or 16% of the gap (101% at worst), where guessing mid-gap is 24% off. Any that it didn't find in the gap (7) count as at its edge. That missed our pass mark, since it often mistook the change from one guest to another. As it's run here, 30 levels of 3d metals were 0.18 eV from measured ones on average, or 21% of their mean depth. Any that it didn't find in the gap (5) count as at its edge. The tests of the method as it's run here weren't blind: the calculation, and our rules for which values count, were refined after results on those cases had been seen, though nothing was fitted to them. It usually binds a localised hole less deeply than the study in r²SCAN does."}, "values": {"host_band_gap_eV": 1.34, "stable_charges": [0, -1, -2], "transition_levels": [{"charges": "0/-1", "above_valence_band_eV": 0.37, "below_conduction_band_eV": 0.97}, {"charges": "-1/-2", "above_valence_band_eV": 0.97, "below_conduction_band_eV": 0.37}], "capture_of_a_carrier": {"charge_before": -1, "captures": "electron", "zero_phonon_line_eV": 0.37, "mean_phonon_energy_meV": 33, "huang_rhys_factor": 4.8, "classical_barrier_to_nonradiative_capture_eV": 0.07, "emission_peak_if_radiative_eV": null, "emission_width_at_300_K_eV": null}}}, "DD-RSH-CAM": {"method": {"name": "DD-RSH-CAM supercell at one k-point, with the atoms relaxed from where r²SCAN+rVV10 left them after a search in PBEsol, and corrected for its size, with r²SCAN+rVV10's changes of energy in a larger supercell of 96 atoms at four k-points", "program": "Our DFT code, after the semilocal runs in VASP 6.6.1, with our own scripts for the search, the relaxations and the size correction", "known_error": "As it's run here, against 42 measured levels of 3d metals on a site (19 in Si or Ge), this method was 0.23 eV off on average, or 19% of the gap (89% at worst), where guessing mid-gap is 24% off. Any that it didn't find in the gap (7) count as at its edge. That missed our pass mark, since it often mistook the change from one guest to another. It gave no value for 3 more. As it's run here, 27 levels of 3d metals were 0.44 eV from measured ones on average, or 51% of their mean depth. We count that as a miss. Any that it didn't find in the gap (7) count as at its edge. It gave no value for 3 more, which may be the harder ones. The tests of the method as it's run here weren't blind: the calculation, and our rules for which values count, were refined after results on those cases had been seen, though nothing was fitted to them. Localised holes have come out over 1 eV too deep, which for Li in MgO is over 150% of the measured depth."}, "values": {"host_band_gap_eV": 1.42, "stable_charges": [0, -1, -2], "transition_levels": [{"charges": "0/-1", "above_valence_band_eV": 0.4, "below_conduction_band_eV": 1.02}, {"charges": "-1/-2", "above_valence_band_eV": 0.99, "below_conduction_band_eV": 0.44}], "capture_of_a_carrier": {"charge_before": -1, "captures": "electron", "zero_phonon_line_eV": 0.44, "mean_phonon_energy_meV": 34, "huang_rhys_factor": 4.9, "classical_barrier_to_nonradiative_capture_eV": 0.11, "emission_peak_if_radiative_eV": 0.27}}}}, "formation_energy_from_the_elements_in_mid_gap": {"about": "The guest comes from its element at 0 K, and any atom that it replaces returns to its own, so no compound limits their chemical potentials. The Fermi level is in the middle of HSE06's gap, and each method has its own lowest charge there. The elements have r²SCAN's structures and magnetic orders in each method, but for weak moments and moves worth under 0.05 eV, and any change that r²SCAN found in a larger supercell is added in each. Unless it's noted otherwise, the r²SCAN and rev-vdW-DF2 values are VASP's, shifted by our DFT code's difference from it on single points in r²SCAN. The HSE06 value comes from the same code and supercells as its levels, with no dispersion forces. The rev-vdW-DF2 value comes from single points in VASP on r²SCAN's structures and spins, at each charge within 0.5 eV of the lowest in r²SCAN. HSE06's and rev-vdW-DF2's formation energies haven't been checked against measurements.", "r²SCAN+rVV10": {"program": "VASP, shifted towards our DFT code", "charge": -1, "energy_eV": 1.89}, "HSE06": {"program": "our DFT code", "charge": -1, "energy_eV": 1.77, "by_charge_with_fermi_level_at_valence_band_top_eV": {"0": 2.07, "−1": 2.44, "−2": 3.41}}, "rev-vdW-DF2": {"no_value": "In r²SCAN the state in mid-gap has a localised carrier that this functional isn't expected to hold, so it wasn't run."}, "agreement": {"on_the_sign": "they agree", "spread_eV": 0.12, "spread_as_percent_of_the_mean_size": 7}}, "explaining_quantities": {"about": "These are for the first supercell, and the charges that came out stable, except those whose energy is only an estimate. Each functional relaxes from the last one's structure, and stops once it's predicted to gain under 8 meV more (16 in r²SCAN, after its first step), so distances may be a few hundredths of an Å off its own minimum, or still the last one's. One k-point can split bonds that should be equal, by as much as 6% for a soft centre in a narrow gap, and so a splitting of that size doesn't show a real distortion. A guest's move off its site may be false too. Orbitals are Kohn–Sham ones at the supercell's one k-point, which misses the band edges, and count from that functional's own valence-band top with no correction for the cell's charge, so they aren't transition levels. The nearest atoms needn't all be bonded.", "host_band_edges_on_r²SCAN+rVV10's_structure_with_the_mean_potentials_aligned": {"r²SCAN+rVV10": {"valence_band_top_eV": 0.0, "conduction_band_bottom_eV": 1.02}, "HSE06": {"valence_band_top_eV": -0.25, "conduction_band_bottom_eV": 1.08}}, "host_static_permittivity_in_r²SCAN_principal_values": [11.1, 11.1, 11.2], "r²SCAN+rVV10": {"moments_and_shares": "within VASP's atomic spheres", "nearest_atoms_of_the_replaced_atom_Å": {"As": [2.49, 2.5], "Sb": [2.63, 2.63]}, "by_charge": {"0": {"is_settled": false, "no_atom_moved_in_this_functional": true, "nearest_atoms_Å": {"As": [2.37, 2.38], "Sb": [2.57, 2.58]}, "guest_off_its_site_Å": 0.17, "largest_move_of_a_host_atom_Å": 0.26, "the_cell's_moment_μB": 0, "highest_filled_orbital": {"percent_on_the_guest": 16}, "lowest_empty_orbital": {"percent_on_the_guest": 23}}, "-1": {"nearest_atoms_Å": {"As": [2.4, 2.41], "Sb": [2.57, 2.57]}, "guest_off_its_site_Å": 0.1, "percent_of_the_trapped_carrier_on_the_guest": 36}, "-2": {"nearest_atoms_Å": {"As": [2.4, 2.4], "Sb": [2.54, 2.54]}, "guest_off_its_site_Å": 0.07, "largest_move_of_a_host_atom_Å": 0.13, "the_cell's_moment_μB": 0, "highest_filled_orbital": {"eV": 0.57, "percent_on_the_guest": 38}, "lowest_empty_orbital": {"eV": 1.6, "percent_on_the_guest": 3}}}}, "HSE06": {"moments_and_shares": "Hirshfeld's and Voronoi's, in our DFT code", "nearest_atoms_of_the_replaced_atom_Å": {"As": [2.5, 2.5], "Sb": [2.62, 2.62]}, "by_charge": {"0": {"nearest_atoms_Å": {"As": [2.4, 2.41], "Sb": [2.59, 2.6]}, "guest_off_its_site_Å": 0.18, "largest_move_of_a_host_atom_Å": 0.26, "the_cell's_moment_μB": 0, "highest_filled_orbital": {"eV": -0.29, "percent_on_the_guest": 6}, "lowest_empty_orbital": {"eV": 0.59, "percent_on_the_guest": 14}}, "-1": {"nearest_atoms_Å": {"As": [2.42, 2.42], "Sb": [2.58, 2.58]}, "guest_off_its_site_Å": 0.11, "the_cell's_moment_μB": 1, "moment_on_the_guest_μB": 0.18, "highest_filled_orbital": {"eV": 0.09, "percent_on_the_guest": 13}, "lowest_empty_orbital": {"eV": 0.91, "percent_on_the_guest": 18}}, "-2": {"nearest_atoms_Å": {"As": [2.41, 2.42], "Sb": [2.55, 2.56]}, "guest_off_its_site_Å": 0.08, "largest_move_of_a_host_atom_Å": 0.12, "the_cell's_moment_μB": 0, "highest_filled_orbital": {"eV": 0.45, "percent_on_the_guest": 18}, "lowest_empty_orbital": {"eV": 1.94, "percent_on_the_guest": 1}}}}, "DD-RSH-CAM": {"moments_and_shares": "Hirshfeld's and Voronoi's, in our DFT code", "nearest_atoms_of_the_replaced_atom_Å": {"As": [2.5, 2.5], "Sb": [2.62, 2.62]}, "by_charge": {"0": {"nearest_atoms_Å": {"As": [2.41, 2.42], "Sb": [2.62, 2.62]}, "guest_off_its_site_Å": 0.19, "largest_move_of_a_host_atom_Å": 0.25, "the_cell's_moment_μB": 0, "highest_filled_orbital": {"eV": -0.31, "percent_on_the_guest": 4}, "lowest_empty_orbital": {"eV": 0.68, "percent_on_the_guest": 11}}, "-1": {"nearest_atoms_Å": {"As": [2.43, 2.44], "Sb": [2.6, 2.6]}, "guest_off_its_site_Å": 0.12, "largest_move_of_a_host_atom_Å": 0.15, "the_cell's_moment_μB": 1, "moment_on_the_guest_μB": 0.14, "highest_filled_orbital": {"eV": 0.06, "percent_on_the_guest": 10}, "lowest_empty_orbital": {"eV": 1.0, "percent_on_the_guest": 14}}, "-2": {"nearest_atoms_Å": {"As": [2.43, 2.43], "Sb": [2.57, 2.57]}, "guest_off_its_site_Å": 0.09, "largest_move_of_a_host_atom_Å": 0.11, "the_cell's_moment_μB": 0, "highest_filled_orbital": {"eV": 0.41, "percent_on_the_guest": 13}, "lowest_empty_orbital": {"eV": 2.01, "percent_on_the_guest": 1}}}}}, "structure": {"host": {"relaxed_in": "r²SCAN+rVV10", "relaxed_by": "our DFT code", "cell": {"a": 4.179, "c": 5.918}, "sites": [["Al", "2g", 0, 0.5, 0.2691], ["Sb", "1a", 0, 0, 0], ["As", "1c", 0.5, 0.5, 0.5]], "starting_structure": "an ordered model of a disordered alloy, made by putting other elements into a structure from the Materials Project or the Crystallography Open Database and relaxing it with the learned potential PET-OMat"}, "defect_in_r²SCAN+rVV10": {"supercell_vectors_Å": [[-4.179, -8.358, -5.918], [4.179, -8.358, 5.918], [-8.358, 4.179, 5.918]], "the_16_nearest_atoms_from_the_guest_by_charge_Å": {"0, not settled": [["As", 2.06, 0.01, 1.17], ["As", -2.08, 0.0, 1.15], ["Sb", -0.03, -1.84, -1.79], ["Sb", -0.01, 1.84, -1.8], ["Al", 2.08, -2.03, 2.55], ["Al", 2.08, 2.05, 2.57], ["Al", -2.13, -2.03, 2.55], ["Al", -2.14, 2.02, 2.56], ["Al", -0.01, 4.02, -0.12], ["Al", -0.01, -4.02, -0.11], ["Al", 4.16, 0.01, -0.12], ["Al", -4.19, 0.0, -0.12], ["Al", 2.08, -2.06, -3.38], ["Al", 2.1, 2.05, -3.39], ["Al", -2.12, 2.06, -3.39], ["Al", -2.13, -2.08, -3.38]], "-1": [["As", 2.06, 0.0, 1.23], ["As", -2.08, -0.01, 1.23], ["Sb", -0.01, 1.93, -1.69], ["Sb", -0.01, -1.94, -1.69], ["Al", 2.09, 2.03, 2.61], ["Al", 2.1, -2.04, 2.61], ["Al", -2.12, -2.04, 2.61], ["Al", -2.13, 2.03, 2.61], ["Al", -0.01, 4.07, -0.1], ["Al", 0.0, -4.09, -0.1], ["Al", 4.15, 0.0, -0.06], ["Al", -4.17, -0.01, -0.06], ["Al", 2.07, 2.07, -3.3], ["Al", 2.07, -2.09, -3.29], ["Al", -2.08, 2.08, -3.3], ["Al", -2.09, -2.11, -3.29]], "-2": [["As", -2.05, 0.0, 1.25], ["As", 2.05, 0.0, 1.24], ["Sb", 0.0, -1.98, -1.6], ["Sb", 0.0, 1.98, -1.6], ["Al", -2.1, -2.03, 2.62], ["Al", 2.11, 2.03, 2.62], ["Al", 2.11, -2.03, 2.62], ["Al", -2.11, 2.04, 2.63], ["Al", 0.01, -4.12, -0.12], ["Al", 0.01, 4.12, -0.12], ["Al", 4.15, 0.0, -0.03], ["Al", -4.15, 0.0, -0.03], ["Al", 2.03, -2.11, -3.22], ["Al", 2.03, 2.1, -3.23], ["Al", -2.02, 2.12, -3.24], ["Al", -2.02, -2.12, -3.24]]}}}, "notes": {"on all the methods": ["Charges from +2 to −4 were calculated, in a supercell of 48 atoms whose images lie 11.1 Å apart. There, at one mean-value k-point, away from Γ, VASP relaxed 40 defect structures with PBEsol, and then, with r²SCAN+rVV10, the best at each charge that the defect held. A relaxation stops, often at its first step in the second functional, once it is predicted to gain under 4 meV more in the first or 8 meV in the second (16 after its first step), and that gain is counted. One that runs out of steps may have up to 50 meV left. The size correction (after Kumagai and Oba) uses a static permittivity of 11.1 to 11.2 by axis. Of the structures in PBEsol, 12 began from random distortions, at charges of 0, −1 and −2. Where PBEsol left other forms near the best there, the lowest few were relaxed in r²SCAN+rVV10 too. That stage found no clearly lower state that is counted.", "Only the nearest neighbours are listed, so longer bonds may be left out.", "Every value leaves out spin–orbit coupling, which in r²SCAN+rVV10 narrows the host's gap by 0.17 eV (17%).", "The host was relaxed with its symmetry kept. On a coarser k-mesh that both codes took, VASP's gap with the supercell's PAW files differs from our DFT code's in HSE06 by +0.025 eV (+1.9%), and in DD-RSH-CAM by +0.101 eV (+7.2%). The conduction-band bottom is set by our DFT code's gap, so depths below it from VASP's cells would change by as much against VASP's own.", "DD-RSH-CAM's share of exact exchange comes from the electronic permittivity in r²SCAN, and wasn't made self-consistent. Fitted to the screening in the random-phase approximation on r²SCAN's bands, its inverse range is 1.17 Å⁻¹.", "The search can still miss a lower structure. In 91 settled defects of a random sample, twelve further random starting structures at each charge that they held lowered the least energy at some Fermi level by over 0.1 eV in 11, in r²SCAN's first supercell. The median of those falls was 0.4 eV (17% of the gap), and the largest 1.9 eV. Counting unstable charges too, 27 of 424 states fell by over 0.1 eV. This record's values include no such further random structures.", "To scale any error here, 0.1 eV is 7.5% of this crystal's gap in HSE06. The tests and other runs of ours that the methods' notes cite mostly used earlier builds of the programs."], "on r²SCAN+rVV10": ["Aligned by the mean electrostatic potential, HSE06's valence-band top lies 0.25 eV below r²SCAN+rVV10's, and its conduction-band bottom 0.06 eV above r²SCAN+rVV10's, whose gap is 1.02 eV with the supercell's settings. Unless it is said below, a deep level stays put while those edges move, so its depth changes by that edge's shift.", "With r²SCAN+rVV10, VASP also relaxed the states that are stable or nearly so in a larger supercell, of 96 atoms whose images lie 14.5 Å apart, and corrected them likewise. That changed their energies by +0.14 eV at 0, +0.10 eV at −1, +0.07 eV at −1 with the hole trapped and −0.04 eV at −2. In that cell they and the perfect crystal were last relaxed with four k-points in place of one, which by itself changed their energies by up to 0.16 eV, except that a state with a trapped or a widely spread carrier kept one, and takes that change from a state without it. The results include those changes, while the structures and the relaxation that follows a capture are the first cell's. Any other charge takes the change of the nearest one that was repeated without a trapped carrier. Counting from the valence-band top, the first cell alone gave (0/−1) unsettled at 0.54 eV; (−1/−2) at 1.21 eV. A still larger cell might move (−1/−2) by up to as much again, either way.", "The level (0/−1) isn't settled, since if the localised hole comes out too deep, it comes out too near the valence band. The crossing (0/−2) doesn't depend on that, and lies 0.79 eV above the valence-band top. At the level (−1/−2) the hole is localised on and around one Cu (one with 2 As and 2 Sb neighbours). Its energy is taken from the orbital that it empties, in the distorted cell with that orbital filled, since r²SCAN would spread it out, and moves with the valence-band top from r²SCAN to HSE06. It isn't clear whether one of its orbitals shifts with a band edge from r²SCAN to HSE06, which leaves its donor level unsettled.", "At a charge of −2, it has 2 As at 2.40 Å and 2 Sb at 2.54 Å, where Al had 2 As at 2.50 Å and 2 Sb at 2.63 Å. At a charge of 0, it has 2 As at 2.37 Å and 2 Sb at 2.57 Å, where Al had 2 As at 2.50 Å and 2 Sb at 2.63 Å. At a charge of −1 the defect has the localised hole. 36% of its orbital is on one Cu, with 37% in all on two Sb nearby. The Cu's 2 bonds to As, of 2.40 Å, lengthen by 0.01 Å, and its 2 bonds to Sb, of 2.54 Å, lengthen by 0.02 Å.", "These energies put the crystal 37 meV per atom above its competing phases of other formulas, so it is taken as level with them, which narrows the chemical potentials' range or fixes them.", "The following capture's numbers are only for information, and aren't settled, since the carrier is loosely trapped, and in an earlier test in GaN such a one's emission came out 0.8 eV too low, or 23% of its gap. At a charge of −1 the defect can capture an electron from the conduction-band bottom, which frees 0.23 eV. The atoms then move, by 1.7 amu^½ Å in mass-weighted distance, and give 0.16 eV to phonons, so the emission peaks at 0.07 eV. Of that relaxation, 0.05 eV is the correction for the cell's size, mostly for the ions' polarisation beyond it. The motion and its forces are only those within the cell. By the forces that set off that motion, the phonons' mean energy is 34 meV, and so the Huang–Rhys factor is 4.7. That makes the band 0.17 eV wide at half its height in the cold, and 0.23 eV at 300 K. The two states' parabolas cross 0.01 eV up, which is the classical barrier to capture without light. Any error in HSE06's gap passes into these energies.", "Where Cu has a partly filled d or f shell, its levels are less sure, since r²SCAN misplaces such a shell.", "These numbers aren't settled, and are only for information. With the Fermi level at the valence-band top, the formation energy came out at 3.11 eV at a charge of +2, 2.54 eV at +1 and 1.72 eV at 0. Counted from the valence-band top, the runs put the level (0/−1) at 0.47 eV.", "In GaN, two holes that spread as far over their neighbours as this one still came out about 0.2 eV too deep, or 6% of its gap, in the larger supercell.", "The chemical potentials rest on energies at 0 K in r²SCAN+rVV10, by our DFT code, of the elements, the host and any competing phases, each relaxed within its symmetry and searched for lower magnetic states in small cells. Those phases were picked from lists of known and predicted crystals by earlier calculations and learned potentials' estimates, so one may have been missed. Unmeasured cells that seem to be only the host with a little of the guest weren't counted."], "on HSE06": ["Our DFT code then relaxed the perfect cell and seven of the defect's structures in HSE06, on the same lattice but without dispersion forces. The perfect cell's atoms moved by up to 0.01 Å, which gained 0.01 eV, and the defect's structures were given the same moves beforehand. The valence-band top and the gap of 1.34 eV are HSE06's by our DFT code for the crystal's own cell, whose atoms were relaxed likewise, but on a k-mesh and with its symmetry kept. That widened the gap by 0.01 eV.", "At each structure's end our DFT code searched for a lower electronic state, with the net spin free. The atoms were held in that search, so it can miss a state that is lower only once they have moved. For the states that count it found none more than 0.03 eV lower.", "With r²SCAN+rVV10, VASP also relaxed the states that are stable or nearly so in a larger supercell, of 96 atoms whose images lie 14.5 Å apart, and corrected them likewise. That changed their energies by +0.14 eV at 0, +0.07 eV at −1 and −0.04 eV at −2. In that cell they and the perfect crystal were last relaxed with four k-points in place of one, which by itself changed their energies by up to 0.16 eV, except that a state with a trapped or a widely spread carrier kept one, and takes that change from a state without it. HSE06 wasn't run in that cell, and its energies at those charges are given the same changes. A still larger cell might move a level by up to as much again, either way. Any other charge takes the change of the nearest one that was repeated without a trapped carrier. Where its own hole is spread and not trapped, that state takes the change of the one without it.", "As the Fermi level rises through the gap, the defect's charge goes from 0 to −1, then −2. (0/−1) lies 0.37 eV above the valence-band top and 0.97 eV below the conduction-band bottom. (−1/−2) lies 0.97 eV above the valence-band top and 0.37 eV below the conduction-band bottom. No positive state was found to be stable in the gap (though the crossing (+1/0) lies only 0.27 eV inside the valence band).", "Counting from the valence-band top, the study from r²SCAN+rVV10's energies, in HSE06's gap of 1.33 eV on r²SCAN's structure, has (0/−1) unsettled at 0.47 eV; (−1/−2) at 1.10 eV. That study's energy at a charge of −1 isn't plain r²SCAN's, whose self-interaction tends to spread a carrier. The trapped hole's energy is taken from its orbital, as calculated in the same structure without that carrier.", "At a charge of −2, it has 2 As at 2.42 Å and 2 Sb at 2.55 Å, where Al had 2 As at 2.50 Å and 2 Sb at 2.62 Å. At a charge of −1, with one unpaired electron and 63% of the atoms' spin on two Sb and one Cu, it has 2 As at 2.42 Å and 2 Sb at 2.58 Å, where Al had 2 As at 2.50 Å and 2 Sb at 2.62 Å. At a charge of 0, it has 2 As at 2.40 Å and 2 Sb at 2.60 Å, where Al had 2 As at 2.50 Å and 2 Sb at 2.62 Å.", "The defect's own relaxation in HSE06 gained 0.03 eV at +2, 0.03 eV at +1, 0.03 eV at 0, 0.01 eV at −1 and 0.01 eV at −2. With self-interaction taken out, the study in r²SCAN traps a hole 1.10 eV from the valence-band top, at a charge of −1. Methods can differ by half an eV or more on such a carrier, even on one structure.", "At a charge of −1 the defect can capture an electron from the conduction-band bottom, which frees 0.37 eV. The atoms then move, by 1.9 amu^½ Å in mass-weighted distance, and give 0.16 eV to phonons, so the emission peaks at 0.22 eV. Of that relaxation, 0.04 eV is the correction for the cell's size, mostly for the ions' polarisation beyond it. The motion and its forces are only those within the cell. By the forces that set off that motion, the phonons' mean energy is 33 meV, and so the Huang–Rhys factor is 4.8. That makes the band 0.17 eV wide at half its height in the cold, and 0.23 eV at 300 K. The two states' parabolas cross 0.07 eV up, which is the classical barrier to capture without light. Any error in HSE06's gap passes into these energies. Stiff modes rule the phonons' mean energy, so the Huang–Rhys factor is a lower bound. This isn't the light of a transition within Cu's own d or f shells, which wasn't calculated. By these energies so much of what the capture frees goes to phonons that it would hardly give light, so its peak and width are only for information. This hybrid's light, as it's calculated here, wasn't checked against measurement. This capture's relaxation rests on one k-point in the first supercell, and has no usable check on more. ", "Where Cu has a partly filled d or f shell, its levels are less sure, since its starting structures and spins come from semilocal functionals, and a hybrid too can misplace such a shell."], "on DD-RSH-CAM": ["Our DFT code then relaxed the perfect cell and seven of the defect's structures in DD-RSH-CAM, on the same lattice but without dispersion forces. The perfect cell's atoms moved by up to 0.01 Å, which gained 0.00 eV, and the defect's structures were given the same moves beforehand. The valence-band top and the gap of 1.42 eV are DD-RSH-CAM's by our DFT code for the crystal's own cell, whose atoms were relaxed likewise, but on a k-mesh and with its symmetry kept. That widened the gap by 0.01 eV. DD-RSH-CAM's share of exact exchange falls from 100% at short range to 11% at long range, which is the inverse of the crystal's electronic permittivity, and is half way between at 0.4 Å.", "At each structure's end our DFT code searched for a lower electronic state, with the net spin free. The atoms were held in that search, so it can miss a state that is lower only once they have moved. For the states that count it found none more than 0.03 eV lower.", "With r²SCAN+rVV10, VASP also relaxed the states that are stable or nearly so in a larger supercell, of 96 atoms whose images lie 14.5 Å apart, and corrected them likewise. That changed their energies by +0.14 eV at 0, +0.07 eV at −1 and −0.04 eV at −2. In that cell they and the perfect crystal were last relaxed with four k-points in place of one, which by itself changed their energies by up to 0.16 eV, except that a state with a trapped or a widely spread carrier kept one, and takes that change from a state without it. DD-RSH-CAM wasn't run in that cell, and its energies at those charges are given the same changes. A still larger cell might move a level by up to as much again, either way. Any other charge takes the change of the nearest one that was repeated without a trapped carrier. Where its own hole is spread and not trapped, that state takes the change of the one without it.", "As the Fermi level rises through the gap, the defect's charge goes from 0 to −1, then −2. (0/−1) lies 0.40 eV above the valence-band top and 1.02 eV below the conduction-band bottom. (−1/−2) lies 0.99 eV above the valence-band top and 0.44 eV below the conduction-band bottom. No positive state was found to be stable in the gap (though the crossing (+1/0) lies only 0.20 eV inside the valence band).", "Counting from the valence-band top, the study from r²SCAN+rVV10's energies, in HSE06's gap of 1.3 eV, has (0/−1) unsettled at 0.47 eV; (−1/−2) at 1.10 eV. That puts (−1/−2) 0.23 eV below HSE06's conduction-band bottom. That study's energy at a charge of −1 isn't plain r²SCAN's, whose self-interaction tends to spread a carrier. The trapped hole's energy is taken from its orbital, as calculated in the same structure without that carrier.", "At a charge of −2, it has 2 As at 2.43 Å and 2 Sb at 2.57 Å, where Al had 2 As at 2.50 Å and 2 Sb at 2.62 Å. At a charge of −1, with one unpaired electron and 63% of the atoms' spin on two Sb and one Cu, it has 2 As at 2.44 Å and 2 Sb at 2.60 Å, where Al had 2 As at 2.50 Å and 2 Sb at 2.62 Å. At a charge of 0, it has 2 As at 2.41 Å and 2 Sb at 2.62 Å, where Al had 2 As at 2.50 Å and 2 Sb at 2.62 Å.", "The defect's own relaxation in DD-RSH-CAM gained 0.07 eV at +2, 0.07 eV at +1, 0.05 eV at 0, 0.03 eV at −1 and 0.04 eV at −2. With self-interaction taken out, the study in r²SCAN traps a hole 1.10 eV from the valence-band top, at a charge of −1. Methods can differ by half an eV or more on such a carrier, even on one structure.", "At a charge of −1 the defect can capture an electron from the conduction-band bottom, which frees 0.44 eV. The atoms then move, by 2.0 amu^½ Å in mass-weighted distance, and give 0.16 eV to phonons, so the emission peaks at 0.27 eV. Of that relaxation, 0.04 eV is the correction for the cell's size, mostly for the ions' polarisation beyond it. The motion and its forces are only those within the cell. By the forces that set off that motion, the phonons' mean energy is 34 meV, and so the Huang–Rhys factor is 4.9. That makes the band 0.18 eV wide at half its height in the cold, and 0.23 eV at 300 K. The two states' parabolas cross 0.11 eV up, which is the classical barrier to capture without light. Any error in DD-RSH-CAM's gap passes into these energies. Stiff modes rule the phonons' mean energy, so the Huang–Rhys factor is a lower bound. This isn't the light of a transition within Cu's own d or f shells, which wasn't calculated. This hybrid's light, as it's calculated here, wasn't checked against measurement. This capture's relaxation rests on one k-point in the first supercell, and has no usable check on more. ", "Where Cu has a partly filled d or f shell, its levels are less sure, since its starting structures and spins come from semilocal functionals, and a hybrid too can misplace such a shell."]}, "run_times": ["HSE06 single point, with a search for lower states, in our DFT code, 2 runs (48 atoms): 59 to 197 s each on 8 vCPUs (AMD EPYC, Intel Xeon).", "HSE06 relaxation, with a search for lower states, in our DFT code, 8 runs (48 atoms): 181 to 1,810 s each on 8 vCPUs (AMD EPYC, Intel Xeon).", "HSE06 band edges of the host in our DFT code, 2 runs (4 atoms): 6 s each on 16 vCPUs (AMD EPYC).", "HSE06 relaxation of the host's own cell in our DFT code (4 atoms): 9 s on 8 vCPUs (AMD EPYC).", "DD-RSH-CAM single point, with a search for lower states, in our DFT code, 2 runs (48 atoms): 139 to 254 s each on 8 vCPUs (Intel Xeon).", "DD-RSH-CAM relaxation, with a search for lower states, in our DFT code, 8 runs (48 atoms): 280 to 4,168 s each on 8 vCPUs (AMD EPYC, Intel Xeon).", "DD-RSH-CAM band edges of the host in our DFT code, 2 runs (4 atoms): 7 s each on 16 vCPUs (AMD EPYC).", "DD-RSH-CAM relaxation of the host's own cell in our DFT code (4 atoms): 16 s on 8 vCPUs (Intel Xeon).", "HSE06 single point of a reference in our DFT code, 2 runs (1 atoms): 7 to 14 s each on 8 vCPUs (AMD EPYC).", "r²SCAN+rVV10 single point, with a search for lower states, in our DFT code, 4 runs (48 atoms): 45 to 71 s each on 8 vCPUs (AMD EPYC, Intel Xeon).", "r²SCAN+rVV10 single point of a reference in our DFT code, 2 runs (1 atoms): 2 to 3 s each on 8 vCPUs (AMD EPYC)."]}